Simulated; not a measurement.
{"step": "cyclo[C(CH)CHCHCHCH]* + O* → cyclo[C(C)CHCHCHCH]* + OH*", "face": "Ir(111)", "about": "Part of a network of reactions for the thermal atomic layer deposition of Ir on itself. The slab was cut from the crystal at rev-vdW-DF2's lattice (a = 3.859 Å), and is 11.1 Å thick, with its lowest 67% of atoms held. In rev-vdW-DF2's tests of this slab with Cl, CO and an adatom, a finer k-mesh than the energies' moved an energy of adsorption by up to 0.02 eV (1.0%), a wider cell (where the site was the same) by 0.05 eV (2.3%), and more held layers by 0.06 eV (2.9%), where the percentages are of those energies' mean size.", "method": "Plane-wave PAW DFT in our DFT code. rev-vdW-DF2 made the structures and vibrations, from starts that learned potentials proposed, and r²SCAN+rVV10, optB88-vdW and RPBE are single points on those structures. optB88-vdW is close kin to rev-vdW-DF2, so their agreement shows little, and RPBE has no dispersion, so it binds large fragments too weakly. A star marks what is adsorbed. Each fragment is alone in its cell on a clean face, where a film that grows is crowded and rough. Energies are electronic, with no zero-point energy unless they say so. The slab is Ir96, with its lowest 64 atoms held, in a cell of 1.03 nm² by 27.5 Å, with a dipole correction. Its k-mesh is 2×2 shifted for structures and 3×3 shifted for energies, which are extrapolated from a Gaussian smearing of 0.2 eV. Each energy had a search for lower electronic states. rev-vdW-DF2's also tested for a magnet, and the other methods have spin only where it found one. Wavenumbers are with the slab held still, so by the reduced mass the stretch of a bond to one of its atoms is too low, by up to about half where that atom is much the lighter. Reactants and products are each at their lowest found, and apart, from runs that aren't among those timed here. Atoms count as bonded within 1.22 times the sum of their covalent radii plus 0.1 Å, and hollows of different stacking aren't told apart.", "search": "The learned potential PET-MAD began 18 scans and 40 guesses with the bonds half made, and refined the lowest, which it also tried at 24 other places. Another learned potential climbed from 32 copies of the lowest tops. DFT tried 3 of the lowest paths, and a lower one may exist. Moves between sites and conformers are taken to be faster than the step. One calculator jumped between all these structures, which is the likely cause of any warning on its trajectory's energy.", "known_errors": ["Against 15 barriers of small molecules on Ru, Rh, Ir and NiAl, derived from measurements (three are those of functionals that match molecular beams, one of them RPBE), the mean absolute error was 0.41 eV (46% of the mean size) in rev-vdW-DF2, 0.50 (55%) in r²SCAN+rVV10, 0.35 (39%) in optB88-vdW and 0.16 (18%) in RPBE. On average rev-vdW-DF2 put the 7 from the gas 0.56 eV (77%) too low, the 5 splittings on the surface 0.29 eV (31%) too low and the 3 recombinations 0.28 eV (22%) too high. In rev-vdW-DF2, 29 differences between them of over 0.2 eV (0.87 on average) were 58% off, and 86% had the right sign. So rev-vdW-DF2 missed our pass mark (0.2 eV and 25%, with differences under 50% off and 85% right in sign). RPBE met it. Trends between faces are barely tested. No measured case had a halogen, a precursor or a large ligand, or was on Mo or a silicide.", "A random 162 steps were searched again on PET-MAD alone, about three times as hard and from another seed. In rev-vdW-DF2 its top was over 0.1 eV lower (about 14% of a typical barrier) in 24, and that much higher in 11. Only 10 of the lower ones were converged saddles that lead to the products, and those were at most 0.5 eV lower.", "As a test of the program alone, VASP made r²SCAN+rVV10 single points on the same structures for 1099 steps of smaller fragments without spin. Its barriers differed from our DFT code's by a mean 0.004 eV (0.6% of their mean size), and by at most 0.03."], "outcome": "The top is a saddle that was converged on DFT's forces, with a negative curvature along its mode. DFT relaxations from its two sides gave the structures before and after it. Those could stop at 0.05 eV/Å, so either may be a shelf and no true minimum.", "top_above_the_reactants_eV": {"rev-vdW-DF2": 1.34, "r²SCAN+rVV10": 1.44, "optB88-vdW": 1.39, "RPBE": 1.38, "range": "0.10 eV, 7% of their mean size (0.10 eV without RPBE)"}, "reaction_energy_eV": {"rev-vdW-DF2": 0.28, "r²SCAN+rVV10": 0.25, "optB88-vdW": 0.33, "RPBE": 0.27, "range": "0.08 eV, 28% of their mean size (0.08 eV without RPBE)", "signs": "agree"}, "rates": {"about": "By transition-state theory, at kT/h over the highest in free energy of the top and the two sides, with no tunnelling, diffusion or count of equivalent paths. Where two fragments meet, a constant is per site, and is to be multiplied by both coverages. The adsorbate's atoms vibrate harmonically on a rigid slab, with imaginary modes and those under 50 cm⁻¹ raised to that, which understates the entropy of what is loosely bound.", "°C": [200, 300, 400], "forward": {"rev-vdW-DF2_zero_point_change_to_the_top_eV": -0.15, "rev-vdW-DF2_prefactor_over_the_top_at_300_°C_per_s": "1.2e+13", "log10_rate_constant_per_s": {"rev-vdW-DF2": [0.3, 2.6, 4.2], "r²SCAN+rVV10": [-0.7, 1.8, 3.5], "optB88-vdW": [-0.2, 2.2, 3.9], "RPBE": [0.0, 2.3, 4.0], "range": [1.0, 0.8, 0.7], "range_without_RPBE": [1.0, 0.8, 0.7]}}, "backward": {"rev-vdW-DF2_zero_point_change_to_the_top_eV": -0.15, "rev-vdW-DF2_prefactor_over_the_top_at_300_°C_per_s": "6.5e+12", "log10_rate_constant_per_s": {"rev-vdW-DF2": [3.0, 4.8, 6.0], "r²SCAN+rVV10": [1.7, 3.7, 5.1], "optB88-vdW": [3.1, 4.8, 6.0], "RPBE": [2.5, 4.4, 5.7], "range": [1.4, 1.1, 0.9], "range_without_RPBE": [1.4, 1.1, 0.9]}}}, "in_rev-vdW-DF2": {"apart": {"cyclo[C(CH)CHCHCHCH]*": "C to 2 Ir; C to 1 Ir (×5)", "O*": "O to 3 Ir", "cyclo[C(C)CHCHCHCH]*": "C to 3 Ir; C to 1 Ir (×5)", "OH*": "O to 2 Ir"}, "along_the_path": {"before": {"eV_against_the_top_on_the_structures_mesh": -1.37, "parting_C1–H2_Å": 1.1, "forming_H2–O12_Å": 2.45, "bonded": "C to 2 Ir; C to 1 Ir (×5); O to 3 Ir"}, "top": {"eV_against_the_top_on_the_structures_mesh": 0.0, "parting_C1–H2_Å": 1.4, "forming_H2–O12_Å": 1.24, "bonded": "C to 3 Ir; C to 1 Ir (×5); O to 2 Ir"}, "after": {"eV_against_the_top_on_the_structures_mesh": -0.65, "parting_C1–H2_Å": 2.3, "forming_H2–O12_Å": 0.98, "bonded": "C to 3 Ir; C to 1 Ir (×5); O to 2 Ir"}}, "at_the_top": {"bonds_to_the_slab_Å": {"C1–Ir(s)": [1.99, 2.28, 2.39], "C3–Ir(s)": [2.16], "C4–Ir(s)": [2.13], "C6–Ir(s)": [2.26], "C8–Ir(s)": [2.22], "C10–Ir(s)": [2.2], "O12–Ir(s)": [2.04, 2.17]}, "own_bonds_Å": {"C1–H2": 1.4, "C1–C3": 1.46, "C3–C4": 1.51, "C4–C6": 1.49, "C6–C8": 1.43, "C3–C10": 1.45, "C8–C10": 1.49, "H2–O12": 1.24}, "bader_charge_e": -0.94, "bader_charges_e": {"C1": -0.42, "C3": -0.07, "C4": -0.09, "C6": -0.07, "C8": -0.07, "C10": -0.09, "O12": -0.85}, "work_function_eV": {"clean": 5.75, "with_it": 4.76}, "d_band_centre_of_the_bonded_atoms_when_clean_eV": -2.13, "largest_move_of_a_slab_atom_Å": 0.24, "wavenumbers_cm-1": "1579i 155 175 230 246 329 360 381 422 469 479 584 593 645 694 751 814 834 844 880 913 944 952 1023 1040 1138 1159 1209 1284 1295 1352 1400 3024 3090 3094 3107", "structure_Å": "C1 0.00 0.00 1.56; H2 -0.57 1.18 2.04; C3 0.37 -1.33 2.03; C4 1.80 -1.84 2.06; H5 2.51 -1.30 2.69; C6 1.67 -3.32 2.24; H7 2.47 -3.92 2.67; C8 0.29 -3.69 2.28; H9 -0.09 -4.60 2.77; C10 -0.53 -2.46 2.18; H11 -1.55 -2.38 2.56; O12 -1.27 2.12 1.64; Ir(s) -1.71 0.59 0.17; Ir(s) -0.41 -1.83 0.07; Ir(s) 1.09 0.66 0.03; Ir(s) 2.43 -1.73 0.04; Ir(s) 1.03 -4.14 0.24; Ir(s) -0.32 3.02 0.07"}}, "run_times": ["a search for a fragment's poses with the learned potential PET-MAD (107 atoms): 319 s on 16 vCPUs (AMD EPYC).", "a search for a step's saddles with the learned potential PET-MAD (108 atoms): 1,523 s on 16 vCPUs (AMD EPYC).", "rev-vdW-DF2 search for a saddle and its ends in our DFT code, with the learned potential PET-MAD choosing the steps (108 atoms): 1,156 s on 16 vCPUs (AMD EPYC).", "rev-vdW-DF2 relaxation of a slab in our DFT code (96 atoms): 58 s on 16 vCPUs (AMD EPYC).", "rev-vdW-DF2 single point on a slab in our DFT code, with a search for lower electronic states, 3 runs (96 to 108 atoms): 30 to 457 s each on 16 vCPUs (AMD EPYC).", "r²SCAN+rVV10 single point on a slab in our DFT code, with a search for lower electronic states, 2 runs (96 to 108 atoms): 206 to 216 s each on 16 vCPUs (AMD EPYC).", "optB88-vdW single point on a slab in our DFT code, with a search for lower electronic states, 2 runs (96 to 108 atoms): 52 to 70 s each on 16 vCPUs (AMD EPYC).", "RPBE single point on a slab in our DFT code, with a search for lower electronic states, 2 runs (96 to 108 atoms): 39 to 57 s each on 16 vCPUs (AMD EPYC).", "searches for saddles and their ends with a learned potential, and not DFT (108 atoms): 21 s on one shared H100.", "rev-vdW-DF2 force constants of an adsorbate by finite differences in our DFT code, 2 runs (108 atoms): 696 to 879 s each on 16 vCPUs (AMD EPYC)."]}